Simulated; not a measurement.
{"series": "Permittivity and gap: perovskite BaTiO₃, as a (001) film under biaxial strain", "what_changes": "the strain", "about": "These values are gathered from the members' own records, and the series may have further members that aren't given here. A pair of members is compared in the methods that have both. The methods disagree on it if two put it in opposite orders, each by more than any stated margin, and it's otherwise too close to tell if one is within that margin. Signs are counted likewise. A percentage is null where the mean size is within the margin. Agreement between methods doesn't show that they're right.", "quantities": [{"quantity": "1000 over the static permittivity normal to the film", "methods_and_checks": ["DFT in VASP at 0 K, in small ordered cells, from structures that the learned potential PET-MAD proposed. Each functional has its own relaxations. A ferroelectric cell's permittivity is that of one frozen domain. So a dopant or strain that makes it more polar can lower it here, and yet raise it at room temperature, by bringing the Curie point nearer. No such permittivity has a check against measurements. Of the checks against measurements that bear on such cells, r²SCAN+rVV10 passed 2 and missed 3, as the members' records say."], "agreement": {"margin": 0.5, "all methods": {"on_each_pair's_order": {"agree": 20, "disagree": 1}}}}, {"quantity": "1000 over the mean static permittivity", "methods_and_checks": ["DFT in VASP at 0 K, in small ordered cells, from structures that the learned potential PET-MAD proposed. Each functional has its own relaxations. A ferroelectric cell's permittivity is that of one frozen domain. So a dopant or strain that makes it more polar can lower it here, and yet raise it at room temperature, by bringing the Curie point nearer. No such permittivity has a check against measurements. Of the checks against measurements that bear on such cells, r²SCAN+rVV10 passed 2 and missed 3, as the members' records say."], "agreement": {"margin": 0.4, "all methods": {"on_each_pair's_order": {"agree": 15, "disagree": 5, "too_close_to_tell": 1}}}}, {"quantity": "the permittivity between fields of ±1 MV/cm normal to the film", "methods_and_checks": ["DFT in VASP at 0 K, in small ordered cells, from structures that the learned potential PET-MAD proposed. Each functional has its own relaxations. Of the checks against measurements that bear on such cells, r²SCAN+rVV10 passed none and missed 1, as the members' records say."], "agreement": {"margin": 4.8, "all methods": {"on_each_pair's_order": {"agree": 17, "disagree": 3, "too_close_to_tell": 1}}}}, {"quantity": "the gap, in eV", "methods_and_checks": ["DFT in VASP at 0 K, in small ordered cells, from structures that the learned potential PET-MAD proposed. Each functional has its own relaxations, but for the hybrids and any G₀W₀, which are on the r²SCAN+rVV10 structures. Of the checks against measurements that bear on such cells, HSE06 passed 1 and missed none, as the members' records say."], "agreement": {"margin": 0.02, "all methods": {"on_each_pair's_order": {"agree": 17, "disagree": 2, "too_close_to_tell": 2}}}}]}